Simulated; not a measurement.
{"formula": "Fe", "space_group": "Im-3m", "property": "sound speeds, the Debye temperature, and rough estimates of the thermal conductivity", "method": {"name": "Christoffel's equation for sound, starting from the crystal as relaxed in vdW-DF2", "program": "VASP 6.6.1", "run_in": "vdW-DF2", "by_quantity": ["Debye temperature, longitudinal speed of sound, transverse speed of sound: vdW-DF2, from the elastic constants"], "in_general": "The elastic constants, from strained cells in the ground state's own method, give the speeds and the Debye temperature. Cahill's model gives the conductivity of a glass, and Slack's formula a rough one for the crystal, with no scattering calculated and the anharmonicity guessed from Poisson's ratio. In our test on 51 measured crystals, with r²SCAN's elastic constants, Slack's was typically off by a factor of 2.6, either way. The ground state's own program gives the stresses. Our own scripts fit the elastic constants to them, and apply the published formulas."}, "values": {"longitudinal_sound_speed_of_a_polycrystal_in_km/s": 5.66, "shear_sound_speed_of_a_polycrystal_in_km/s": 2.87, "Debye_mean_of_the_sound_speeds_in_km/s": 3.21, "highest_sound_speed_in_any_direction_in_km/s": 5.8, "lowest_sound_speed_in_any_direction_in_km/s": 2.6, "acoustic_impedance_of_a_polycrystal_in_MRayl": 43.4, "Debye_temperature_from_the_elastic_constants_in_K": 417, "least_lattice_thermal_conductivity_at_300_K_by_Cahill's_model_in_W/(m_K)": 1.04, "lattice_thermal_conductivity_at_300_K_by_Slack's_formula_in_W/(m_K)": null}, "structure": {"cell": {"a": 2.893}, "sites": [["Fe", "2a", 0, 0, 0]], "relaxed_in": "vdW-DF2", "starting_structure": "a measured one from the Crystallography Open Database"}, "notes_on_the_results": {"notes": ["Sound, from the elastic constants by VASP's vdW-DF2: in a polycrystal 5.66 km/s lengthwise and 2.87 in shear, from a bulk modulus of 161 GPa, a shear modulus of 63.2 GPa and a density of 7.66 g/cm³. Its acoustic impedance is 43.4 MRayl.", "The three waves' speeds in km/s are 5.48, 3.07 and 3.07 along a. Over all directions they range from 2.60 to 5.80.", "Debye temperature: 417 K, from a mean speed of 3.21 km/s, which is over the single crystal's directions and weights the slowest waves most.", "Cahill's model gives 1.04 W/(m K) at 300 K for the conductivity that its lattice would have as a glass, which is roughly the least that it could have.", "In vdW-DF2 it is a metal, whose electrons carry and scatter heat, so Slack's estimate is left out."]}, "run_times": {"this_calculation": ["The learned potential PET-OMat, finite-difference Hessian to precondition DFT's relaxation, 3 runs (1 atom): 1 s each on 4 vCPUs (AMD EPYC), summing to 3 s.", "VASP, vdW-DF2 relaxation in a fixed cell for the elastic constants, 3 runs (1 atom, 32×32×32 k-mesh, spin-polarised, 1 step): 65 s to 13 min each on 16 vCPUs (AMD EPYC), summing to 18 min.", "Together these used 4.7 vCPU-hours."]}}